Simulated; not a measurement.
{"material": "amorphous Ti₀.₇Si₀.₃O₂ on monolayer WS₂", "family": "amorphous insulators on monolayer channels", "design": {"channel": "WS2", "host": "Ti", "guest": "Si", "share": 0.3, "nitrogen": 0}, "what": "one periodic stack of amorphous Ti₀.₇Si₀.₃O₂ and monolayer WS₂, with two interfaces", "formula": "Ti28W12H8O84S24Si12", "method": "A stack is periodic, with one perfect trigonal prismatic sheet of 12 formula units between the two faces of a film of the insulator. The film was melted and quenched alone by the learned potential PET-MAD, with every mass set to 25 u, and four hydrogens on each face, which extra anions balance (two H₂O in an oxide). Restraints kept it within 21 Å, the anions apart, and each hydrogen on an anion near its face. That potential, with D3's dispersion, laid the sheet on the film and set the stack's height. Then r²SCAN+rVV10 relaxed its atoms for up to about eight steps at Γ, and r²SCAN at one other k-point lined up the sheet and the film's middle by the potentials at their atoms. The insulator's edges are medians over 6 cells of the glass alone, which PET-MAD quenched and r²SCAN relaxed. They are from PBE0 with 1/ε∞ of exact exchange, in one snapshot of PET-MAD's zero-point and 300 K vibrations. The sheet is cut from the 2H crystal, as r²SCAN+rVV10 relaxes that. Its edges are the free sheet's in HSE06, each moved as spin–orbit coupling moves r²SCAN's. The code is our DFT code, but for the crystal, the spin–orbit shifts and the glass's ε∞, which are VASP's.", "check_against_measurements": {"summary": "This method failed its check, against 20 barriers for holes by photoemission on MoS₂ and WS₂ of one or more layers. A change of insulator was 1.31 eV off (root mean square), where 0.5 was allowed and predicting no change gives 1.28. The values were 1.0 eV off, and the worst, one each of TiO₂ and ZnO, 2.5 eV. Three changes of channel on silica were 0.95 eV off, against 0.57. Six conduction edges by internal photoemission were from 0.4 eV too low to 1.4 eV too high. These figures are from before hydrogen was tethered to the anions in the melt. The channel's gap, which the barrier for electrons subtracts, is unchecked, as are the density, the permittivity and the bonds.", "properties": {}}, "caveats": ["The barriers rest on the dipoles of the film's faces, which the potential and the assumed amount of hydrogen set, and the standard errors leave that out. The potential feels no long-range field, and nothing keeps a film unpolarised. So a stack's barriers are for the film's middle, between faces whose own can differ by 2 eV. An insulator that is grown on a sheet may meet it quite differently, and its screening of the sheet's gap isn't included.", "A stack has a gap if r²SCAN gives it over 0.3 eV at its one k-point. The others are averaged in, and the mean is unsound if they are the majority.", "By our own rule, a cell is partly crystallised if its cations' strongest Bragg peak is over half a perfect crystal's. Glassy ones have 0.15 to 0.4 of it, and some lie between.", "The hybrid's gaps of these glasses can miss those of real films by about 2 eV either way. Silica's is 9.9 eV against a measured 8.9 (Afanas'ev and Stesmans, 2000).", "The quick quench leaves defects in some films, such as molecules of water, or silicon with under four anions."], "this_stack": {"electron_barrier_ev": 0.489, "hole_barrier_ev": 3.32, "r2scan_gap_at_one_k_point_ev": 1.571}, "mean_of_all_stacks": {"electron_barrier_ev": 0.587, "hole_barrier_ev": 3.224, "percent_with_a_gap": 100.0}, "partly_crystallised": false, "strongest_bragg_peak_of_the_cations": 0.194, "closest_pair_across_without_hydrogen": {"atoms": "S–O", "angstrom": 2.9}, "hydrogens_on_no_anion": 0, "oxygens_with_two_or_more_hydrogens": 1, "silicons_with_under_four_anions": 0, "quench_ps": 14.7, "structure_from_learned_potential": {"lattice_angstrom": [[10.97, 0.0, 0.0], [-5.485, 9.5, 0.0], [0.0, 0.0, 26.992]], "sites_fractional": [["W", 0.1644, 0.6628, 0.0684], ["S", 0.8315, 0.3287, 0.0106], ["S", 0.8313, 0.3293, 0.1262], ["W", 0.3314, 0.9956, 0.0684], ["S", 0.9976, 0.6629, 0.0106], ["S", 0.9974, 0.662, 0.1263], ["W", 0.1654, 0.1627, 0.0685], ["S", 0.8322, 0.8303, 0.0114], ["S", 0.8313, 0.8293, 0.1267], ["W", 0.331, 0.4951, 0.0686], ["S", 0.9981, 0.1623, 0.0109], ["S", 0.9996, 0.1639, 0.1265], ["W", 0.4978, 0.8296, 0.0689], ["S", 0.1646, 0.4954, 0.0107], ["S", 0.1644, 0.4962, 0.1259], ["W", 0.4987, 0.329, 0.0679], ["S", 0.1644, 0.9958, 0.0107], ["S", 0.1653, 0.9968, 0.1264], ["W", 0.6653, 0.6625, 0.0687], ["S", 0.3313, 0.3295, 0.0103], ["S", 0.3328, 0.329, 0.1257], ["W", 0.8318, 0.9961, 0.069], ["S", 0.4973, 0.6626, 0.0116], ["S", 0.4977, 0.6617, 0.1264], ["W", 0.6643, 0.1621, 0.0685], ["S", 0.3317, 0.829, 0.0107], ["S", 0.3307, 0.8291, 0.1264], ["W", 0.8308, 0.4956, 0.0683], ["S", 0.498, 0.1616, 0.0103], ["S", 0.4979, 0.1629, 0.1262], ["W", 0.9983, 0.8293, 0.0688], ["S", 0.665, 0.4969, 0.0103], ["S", 0.6642, 0.4956, 0.1262], ["W", 0.9978, 0.3291, 0.0685], ["S", 0.6653, 0.9953, 0.011], ["S", 0.6651, 0.9964, 0.1266], ["O", 0.3609, 0.3617, 0.6343], ["Si", 0.1789, 0.0515, 0.321], ["Ti", 0.6286, 0.3437, 0.4201], ["O", 0.4151, 0.3827, 0.3449], ["O", 0.7697, 0.6969, 0.3033], ["Ti", 0.1734, 0.4826, 0.4324], ["O", 0.0083, 0.9034, 0.757], ["O", 0.3589, 0.6012, 0.4088], ["O", 0.9038, 0.1124, 0.3786], ["O", 0.3236, 0.0573, 0.5515], ["Ti", 0.9071, 0.4896, 0.3638], ["O", 0.0378, 0.1483, 0.7386], ["O", 0.6239, 0.0799, 0.327], ["O", 0.2156, 0.1825, 0.2847], ["O", 0.8095, 0.111, 0.6725], ["O", 0.2045, 0.5846, 0.4895], ["O", 0.0843, 0.8241, 0.4754], ["O", 0.5646, 0.62, 0.6113], ["Ti", 0.0916, 0.0823, 0.7901], ["O", 0.6968, 0.4392, 0.3536], ["O", 0.8658, 0.1445, 0.5633], ["O", 0.3144, 0.8369, 0.7632], ["Ti", 0.6069, 0.5207, 0.3234], ["O", 0.3045, 0.0161, 0.3247], ["Ti", 0.0374, 0.1508, 0.4236], ["O", 0.8259, 0.6269, 0.537], ["Ti", 0.1549, 0.8946, 0.5355], ["O", 0.8512, 0.5481, 0.4288], ["O", 0.3168, 0.5333, 0.3036], ["Si", 0.8343, 0.2528, 0.4616], ["O", 0.0753, 0.5251, 0.3925], ["Ti", 0.8171, 0.2774, 0.5741], ["Si", 0.5689, 0.9585, 0.4618], ["O", 0.7321, 0.7068, 0.4667], ["O", 0.203, 0.3298, 0.4124], ["O", 0.7211, 0.8884, 0.7327], ["Si", 0.6255, 0.7939, 0.7792], ["O", 0.9306, 0.945, 0.667], ["O", 0.6673, 0.6968, 0.9175], ["O", 0.5108, 0.6389, 0.7612], ["O", 0.4813, 0.2053, 0.3907], ["Ti", 0.9863, 0.1321, 0.6735], ["O", 0.2443, 0.3861, 0.2201], ["O", 0.7179, 0.7773, 0.8233], ["O", 0.9187, 0.806, 0.3889], ["O", 0.0637, 0.1392, 0.6039], ["Ti", 0.5035, 0.1233, 0.5354], ["O", 0.6294, 0.1836, 0.5857], ["O", 0.8926, 0.4511, 0.6057], ["Si", 0.6735, 0.9658, 0.6902], ["O", 0.1266, 0.7236, 0.5695], ["O", 0.981, 0.0559, 0.8419], ["Si", 0.4804, 0.7065, 0.6268], ["O", 0.1452, 0.4539, 0.5814], ["Si", 0.4808, 0.9518, 0.77], ["O", 0.4806, 0.9789, 0.4186], ["O", 0.0348, 0.7243, 0.7134], ["Si", 0.5219, 0.4509, 0.6183], ["O", 0.2922, 0.2525, 0.7968], ["O", 0.6013, 0.8595, 0.6444], ["O", 0.7801, 0.5931, 0.8587], ["O", 0.9724, 0.6509, 0.3295], ["O", 0.8488, 0.0917, 0.2746], ["Ti", 0.3374, 0.2627, 0.401], ["O", 0.8781, 0.6918, 0.64], ["Ti", 0.2014, 0.3206, 0.5969], ["O", 0.9807, 0.0501, 0.4827], ["O", 0.1222, 0.3298, 0.6658], ["Ti", 0.4228, 0.6742, 0.3425], ["Ti", 0.9044, 0.7217, 0.4479], ["O", 0.4031, 0.7171, 0.5775], ["O", 0.5573, 0.9937, 0.716], ["O", 0.5216, 0.4622, 0.2628], ["Ti", 0.8157, 0.165, 0.3297], ["Ti", 0.4475, 0.9984, 0.354], ["Ti", 0.4188, 0.4574, 0.7856], ["O", 0.5035, 0.0995, 0.7932], ["O", 0.1618, 0.1001, 0.3784], ["O", 0.4932, 0.9631, 0.5129], ["Si", 0.9217, 0.768, 0.3303], ["O", 0.6181, 0.4343, 0.6601], ["Ti", 0.9283, 0.6246, 0.5901], ["Ti", 0.8969, 0.7905, 0.6992], ["O", 0.3009, 0.0553, 0.7185], ["Ti", 0.9259, 0.0169, 0.5479], ["O", 0.0658, 0.5102, 0.7202], ["Ti", 0.5456, 0.6454, 0.4374], ["O", 0.7331, 0.645, 0.7256], ["O", 0.5809, 0.6496, 0.3686], ["O", 0.3616, 0.6232, 0.6687], ["O", 0.2582, 0.447, 0.7618], ["O", 0.2276, 0.0088, 0.8057], ["O", 0.0321, 0.9154, 0.3038], ["O", 0.5617, 0.2668, 0.4883], ["O", 0.0239, 0.9132, 0.5629], ["Ti", 0.3913, 0.1672, 0.7709], ["O", 0.5918, 0.798, 0.2931], ["O", 0.8311, 0.3367, 0.5104], ["Ti", 0.1811, 0.8888, 0.7519], ["O", 0.9962, 0.6096, 0.7992], ["Si", 0.6716, 0.4785, 0.7164], ["O", 0.2812, 0.3316, 0.5379], ["O", 0.5585, 0.4211, 0.5632], ["O", 0.5053, 0.5184, 0.8465], ["Ti", 0.6793, 0.6653, 0.5355], ["O", 0.9973, 0.2941, 0.4541], ["O", 0.518, 0.4351, 0.4349], ["Si", 0.6621, 0.6437, 0.8613], ["Ti", 0.3318, 0.3782, 0.2774], ["Si", 0.9689, 0.5681, 0.741], ["O", 0.5315, 0.3815, 0.7523], ["O", 0.5726, 0.8166, 0.4527], ["O", 0.4954, 0.567, 0.504], ["O", 0.804, 0.4561, 0.7287], ["O", 0.7314, 0.0849, 0.4667], ["O", 0.3089, 0.2079, 0.465], ["O", 0.3836, 0.8146, 0.3376], ["Ti", 0.2232, 0.6205, 0.5538], ["Ti", 0.4377, 0.3614, 0.5031], ["O", 0.8929, 0.3517, 0.3215], ["O", 0.7751, 0.2939, 0.4126], ["Ti", 0.21, 0.4862, 0.7038], ["O", 0.756, 0.8478, 0.5512], ["O", 0.553, 0.8799, 0.8024], ["H", 0.6231, 0.8959, 0.2864], ["H", 0.9364, 0.0946, 0.2676], ["H", 0.2387, 0.4685, 0.2121], ["H", 0.675, 0.7856, 0.2942], ["H", 0.5836, 0.6885, 0.9323], ["H", 0.9201, 0.6082, 0.8183], ["H", 0.787, 0.5499, 0.8889], ["H", 0.8883, 0.9736, 0.8451]]}, "structure_after_r2scan": {"lattice_angstrom": [[10.97, 0.0, 0.0], [-5.485, 9.5, 0.0], [0.0, 0.0, 26.992]], "sites_fractional": [["W", 0.1587, 0.6625, 0.0821], ["S", 0.8252, 0.3281, 0.0246], ["S", 0.8256, 0.3285, 0.141], ["W", 0.3255, 0.9952, 0.0828], ["S", 0.9914, 0.6622, 0.0244], ["S", 0.9925, 0.6618, 0.1408], ["W", 0.159, 0.1618, 0.0828], ["S", 0.8256, 0.8287, 0.0249], ["S", 0.8254, 0.8283, 0.1414], ["W", 0.3251, 0.4945, 0.0827], ["S", 0.9919, 0.1614, 0.0247], ["S", 0.9927, 0.1623, 0.141], ["W", 0.4919, 0.8284, 0.0828], ["S", 0.1586, 0.4948, 0.0243], ["S", 0.1586, 0.4969, 0.1399], ["W", 0.4926, 0.3283, 0.0825], ["S", 0.1585, 0.9949, 0.0247], ["S", 0.1589, 0.9953, 0.1411], ["W", 0.6591, 0.6617, 0.083], ["S", 0.3256, 0.3282, 0.0245], ["S", 0.3267, 0.3282, 0.1405], ["W", 0.8256, 0.995, 0.0831], ["S", 0.492, 0.6614, 0.0249], ["S", 0.4915, 0.6611, 0.1411], ["W", 0.6588, 0.1616, 0.0829], ["S", 0.3261, 0.8293, 0.0244], ["S", 0.325, 0.8282, 0.1408], ["W", 0.8256, 0.4951, 0.0827], ["S", 0.4924, 0.1614, 0.0246], ["S", 0.4922, 0.1619, 0.141], ["W", 0.9919, 0.8286, 0.083], ["S", 0.6593, 0.4954, 0.0246], ["S", 0.6591, 0.4948, 0.1409], ["W", 0.9919, 0.3284, 0.0827], ["S", 0.6591, 0.9949, 0.0248], ["S", 0.6584, 0.9948, 0.1411], ["O", 0.3516, 0.356, 0.6317], ["Si", 0.1859, 0.0534, 0.3144], ["Ti", 0.6286, 0.348, 0.4146], ["O", 0.4181, 0.3936, 0.34], ["O", 0.7729, 0.7015, 0.295], ["Ti", 0.1765, 0.4864, 0.4272], ["O", 0.0152, 0.9076, 0.7569], ["O", 0.3688, 0.6067, 0.4056], ["O", 0.9048, 0.1207, 0.3713], ["O", 0.3194, 0.0546, 0.5453], ["Ti", 0.9103, 0.4963, 0.359], ["O", 0.0515, 0.1497, 0.7334], ["O", 0.6292, 0.0888, 0.32], ["O", 0.2341, 0.1872, 0.2787], ["O", 0.8103, 0.0951, 0.6693], ["O", 0.2132, 0.5855, 0.4853], ["O", 0.0891, 0.8291, 0.4671], ["O", 0.5578, 0.6005, 0.6015], ["Ti", 0.1017, 0.089, 0.7874], ["O", 0.6982, 0.4455, 0.3479], ["O", 0.8933, 0.1687, 0.5569], ["O", 0.3171, 0.8341, 0.7622], ["Ti", 0.6114, 0.5297, 0.3171], ["O", 0.3076, 0.0134, 0.3202], ["Ti", 0.038, 0.1569, 0.4161], ["O", 0.7926, 0.6123, 0.5469], ["Ti", 0.1541, 0.8929, 0.5288], ["O", 0.8569, 0.563, 0.4217], ["O", 0.3181, 0.5418, 0.3015], ["Si", 0.8392, 0.262, 0.4569], ["O", 0.08, 0.5336, 0.3881], ["Ti", 0.8252, 0.2857, 0.5689], ["Si", 0.5779, 0.9674, 0.4589], ["O", 0.7473, 0.7196, 0.4637], ["O", 0.2025, 0.3345, 0.4039], ["O", 0.7312, 0.8834, 0.7334], ["Si", 0.63, 0.7904, 0.7795], ["O", 0.9359, 0.937, 0.6655], ["O", 0.6534, 0.686, 0.918], ["O", 0.5115, 0.6389, 0.7594], ["O", 0.4804, 0.2101, 0.3842], ["Ti", 0.9898, 0.1234, 0.669], ["O", 0.1964, 0.3751, 0.2301], ["O", 0.7172, 0.7686, 0.824], ["O", 0.9206, 0.8216, 0.3787], ["O", 0.0699, 0.132, 0.6], ["Ti", 0.5066, 0.1384, 0.533], ["O", 0.6395, 0.1852, 0.5812], ["O", 0.8979, 0.4538, 0.6033], ["Si", 0.678, 0.9489, 0.6883], ["O", 0.1242, 0.7219, 0.5622], ["O", 0.9935, 0.0691, 0.8394], ["Si", 0.483, 0.6935, 0.6223], ["O", 0.1508, 0.4643, 0.5788], ["Si", 0.4851, 0.946, 0.7664], ["O", 0.4952, 0.9872, 0.4134], ["O", 0.0272, 0.7133, 0.7244], ["Si", 0.511, 0.4305, 0.612], ["O", 0.2994, 0.2519, 0.7946], ["O", 0.6128, 0.8361, 0.6438], ["O", 0.773, 0.5816, 0.8611], ["O", 0.9744, 0.6563, 0.3234], ["O", 0.86, 0.1058, 0.2652], ["Ti", 0.34, 0.2681, 0.3937], ["O", 0.9116, 0.6978, 0.6435], ["Ti", 0.1965, 0.3199, 0.5927], ["O", 0.9873, 0.0559, 0.4755], ["O", 0.1095, 0.324, 0.6595], ["Ti", 0.4311, 0.681, 0.3386], ["Ti", 0.9132, 0.7395, 0.4371], ["O", 0.4123, 0.7214, 0.574], ["O", 0.5553, 0.9722, 0.7114], ["O", 0.5177, 0.474, 0.2573], ["Ti", 0.8208, 0.1718, 0.3206], ["Ti", 0.4559, 0.0043, 0.3492], ["Ti", 0.4218, 0.4557, 0.7816], ["O", 0.5121, 0.0983, 0.7864], ["O", 0.1652, 0.1046, 0.3713], ["O", 0.5023, 0.9812, 0.5084], ["Si", 0.9259, 0.7749, 0.3213], ["O", 0.6168, 0.4289, 0.6535], ["Ti", 0.9304, 0.6261, 0.5889], ["Ti", 0.901, 0.7875, 0.7016], ["O", 0.3028, 0.0535, 0.7154], ["Ti", 0.9358, 0.0275, 0.5416], ["O", 0.0657, 0.5051, 0.7172], ["Ti", 0.5491, 0.6497, 0.4331], ["O", 0.7297, 0.6379, 0.7203], ["O", 0.5918, 0.6587, 0.3649], ["O", 0.3625, 0.6115, 0.6634], ["O", 0.2594, 0.4369, 0.7548], ["O", 0.2377, 0.0112, 0.8036], ["O", 0.0407, 0.9197, 0.2946], ["O", 0.5628, 0.2688, 0.4806], ["O", 0.016, 0.9047, 0.5544], ["Ti", 0.397, 0.1655, 0.7671], ["O", 0.5934, 0.7979, 0.2866], ["O", 0.8343, 0.3463, 0.5054], ["Ti", 0.1864, 0.8896, 0.7512], ["O", 0.9695, 0.5495, 0.8018], ["Si", 0.67, 0.4723, 0.7101], ["O", 0.2782, 0.3412, 0.533], ["O", 0.5205, 0.359, 0.5608], ["O", 0.5034, 0.5107, 0.8432], ["Ti", 0.687, 0.6894, 0.5308], ["O", 0.0018, 0.3019, 0.4488], ["O", 0.5196, 0.4403, 0.4293], ["Si", 0.6568, 0.6345, 0.8623], ["Ti", 0.3298, 0.3831, 0.2743], ["Si", 0.9605, 0.5476, 0.7422], ["O", 0.5306, 0.3789, 0.7465], ["O", 0.5773, 0.8207, 0.4532], ["O", 0.507, 0.5695, 0.5008], ["O", 0.7991, 0.4451, 0.7227], ["O", 0.7415, 0.0933, 0.4617], ["O", 0.307, 0.2153, 0.4589], ["O", 0.3922, 0.8211, 0.3336], ["Ti", 0.2316, 0.6271, 0.5495], ["Ti", 0.4329, 0.3608, 0.4984], ["O", 0.8962, 0.3587, 0.3164], ["O", 0.7802, 0.3063, 0.4084], ["Ti", 0.207, 0.4783, 0.6984], ["O", 0.7594, 0.8716, 0.5473], ["O", 0.5601, 0.8808, 0.8008], ["H", 0.6127, 0.8876, 0.2733], ["H", 0.9502, 0.1471, 0.2485], ["H", 0.1799, 0.4532, 0.2318], ["H", 0.6795, 0.7902, 0.2851], ["H", 0.5665, 0.6531, 0.9359], ["H", 0.9011, 0.5608, 0.8211], ["H", 0.7882, 0.5501, 0.8925], ["H", 0.9014, 0.9908, 0.847]]}, "definitions": "The barrier for holes is the channel's valence edge less the insulator's, and that for electrons is the insulator's conduction edge less the channel's. By our own rule, the glass's valence edge passes over one filled level for every 20 anions, which in oxides usually puts it 0.2 to 0.7 eV under the highest, and with nitrogen can put it further. Its conduction edge passes over up to as many empty levels that are spread over fewer than ten atoms.", "run_times": ["r²SCAN and HSE06 on the channel in our DFT code, 2 runs (3 to 12 atoms): 22 to 28 s each on 16 vCPUs (AMD EPYC, Intel Xeon).", "melt, quench and vibrations of the glass with PET-MAD, 6 runs (108 atoms): 1,566 to 6,342 s each on 4 vCPUs (AMD EPYC, Intel Xeon).", "r²SCAN relaxation of the glass in our DFT code, 6 runs (108 atoms): 240 to 844 s each on 16 vCPUs (AMD EPYC, Intel Xeon).", "levels of the glass in our DFT code, once with HSE06 and twice with dielectric-dependent PBE0, 6 runs (108 atoms): 323 to 597 s each on 16 vCPUs (AMD EPYC, Intel Xeon).", "melt and quench of the film with PET-MAD, 16 runs (132 atoms): 2,001 to 2,601 s each on 4 vCPUs (AMD EPYC).", "relaxation of the sheet on the film with PET-MAD and D3, 16 runs (168 atoms): 428 to 1,498 s each on 4 vCPUs (AMD EPYC).", "r²SCAN+rVV10 relaxation of the stack in our DFT code, 16 runs (168 atoms): 64 to 154 s each on 16 vCPUs (AMD EPYC, Intel Xeon)."]}